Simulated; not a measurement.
{"formula": "Fr2MgH4", "space_group": "I4/mmm", "property": "spin–orbit splittings at the band edges", "method": {"name": "r²SCAN with spin–orbit coupling", "program": "dft", "known_error": "In our tests on 11 semiconductors with no atom heavier than tellurium, r²SCAN's split-off energies were typically 5% under the measured ones (in Carrier and Wei, arXiv:cond-mat/0403409), while its gaps are usually too narrow, and its spin splittings have had only one test against measurement (Sakano et al., arXiv:1205.3005)."}, "notes": ["The bands, and so the gap, were made self-consistent with spin–orbit coupling, with no atom moved.", "The crystal has an inversion, which with time reversal keeps every level twofold, so no band's spins are split.", "Coordinates of k are in the reciprocal axes of the conventional cell.", "The remaining notes are on the crystal's structure and ground state.", "Nearly all the compounds of Fr from which the hull is built are copies of like elements' compounds, so a missing competing phase is likelier than usual.", "The gap in r²SCAN is typically 20 to 30% too narrow, by our tests."], "caution": "The crystal's structure or ground state is in some doubt; see the notes after the results.", "values": {"r²SCAN_gap_without_the_coupling_eV": 3.26, "r²SCAN_gap_with_the_coupling_eV": 3.24, "valence_top_at": "near k = (0.32, 0, 0)", "conduction_bottom_at": "near k = (0.23, 0.23, 0)", "valence_spin_splitting_meV": 0, "valence_spin_splitting_coefficient_α_eV_Å": 0, "conduction_spin_splitting_meV": 0, "conduction_spin_splitting_coefficient_α_eV_Å": 0}, "structure": {"cell": {"a": 4.348, "c": 15.251}, "sites": [["Fr", "4e", 0, 0, 0.3526], ["Mg", "2a", 0, 0, 0], ["H", "4c", 0, 0.5, 0], ["H", "4e", 0, 0, 0.1261]], "relaxed_in": "r²SCAN", "starting_structure": "a guess, made by putting other elements into another crystal's structure, with its cell estimated from like compounds, by learned potentials and a fit to DFT's volumes"}, "ground_state": {"method": "r²SCAN", "program": "dft", "energy_above_hull_meV_per_atom": 15, "magnetic_order": "none"}, "notes_on_the_results": {"notes": ["Without the coupling, neither edge is a threefold level that lies clear of the other bands, so no split-off energy is given.", "The remaining notes are on the crystal's structure and ground state.", "Another structure of this formula, one built by analogy with a form of Cs₂MgH₄, in space group Pnma, lies 12 meV per atom below the crystal."]}, "run_times": {"this_property": ["r²SCAN+SOC single point with band energies (7 atoms, 64 k-points, with a search for the band edges over many further k-points): 47 s on 16 vCPUs (Intel Xeon)."]}}